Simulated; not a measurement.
{"formula": "Ca2AuSb", "space_group": "Fm-3m", "property": "point defect", "of": {"defect": "N on Sb's site"}, "method": {"name": "HSE06 supercell at one k-point, with the atoms held where r²SCAN+rVV10 left them after a search in PBEsol, and corrected for its size", "program": "VASP 6.6.1, with our DFT code for the band gap and the permittivities, and pydefect 0.10.1 for the correction"}, "notes": ["Charges from +2 to −4 were calculated, in a supercell of 48 atoms whose images lie 10.5 Å apart. There, at one mean-value k-point, away from Γ, VASP relaxed 31 defect structures with PBEsol, and then, with r²SCAN+rVV10, the best at each charge that the defect held. A relaxation stops, often at its first step in the second functional, once it is predicted to gain under 4 meV more in the first or 8 meV in the second, and that gain is counted. One that runs out of steps may have up to 50 meV left. The size correction (after Kumagai and Oba) uses a static permittivity of 47. Across a direct gap of only 0.50 eV that permittivity may be too large, and so the correction too small.", "The remaining notes are on the crystal's structure and ground state.", "The ground state's two gaps alone don't show whether spin–orbit coupling has inverted the bands.", "Without spin–orbit coupling, a narrow gap in r²SCAN+rVV10 of a compound of Sb, Te, Hg or Tl can be too wide as well as too narrow.", "With spin–orbit coupling a gap in r²SCAN+rVV10 is usually too narrow, unless the bands are inverted, so it needn't be nearer the real one than the gap without."], "caution": "Some of these results are doubtful; see the notes after them.", "structure": {"cell": {"a": 7.446}, "sites": [["Ca", "8c", 0.25, 0.25, 0.25], ["Au", "4a", 0, 0, 0], ["Sb", "4b", 0.5, 0.5, 0.5]], "relaxed_in": "r²SCAN+rVV10", "starting_structure": "a calculated one from the Open Quantum Materials Database"}, "values": {"host_band_gap_eV": 0.36, "stable_charges": [0], "transition_levels": []}, "ground_state": {"method": "r²SCAN+rVV10", "program": "our DFT code", "energy_above_hull_meV_per_atom": 43, "magnetic_order": "none"}, "notes_on_the_results": {"notes": ["VASP then ran HSE06 on seven of the defect's structures and on the perfect cell, with the atoms held. Those are the states that were stable in r²SCAN or might become so, and the hybrid hasn't tested any other charge. The valence-band top is the perfect cell's highest level, moved by r²SCAN's step from its k-point to the true top, and the gap of 0.4 eV is HSE06's by our DFT code. These values leave out spin–orbit coupling, which narrows the ground state's gap by 0.38 eV.", "The defect is neutral at every Fermi level, with no level found in the gap. No positive state was found to be stable in the gap (though the crossing (+1/0) lies only 0.03 eV inside the valence band). No negative state was found to be stable in the gap (though the crossing (0/−1) lies only 0.05 eV inside the conduction band).", "Counting from the valence-band top, the study from r²SCAN+rVV10's energies, in the same gap, has (0/−1) at 0.18 eV.", "At a charge of 0, it has 1 Au at 2.11 Å and 4 Ca at 2.38 Å, where Sb had 8 Ca at 3.22 Å and 6 Au at 3.72 Å (of which 4 Ca are now 4.74 to 4.82 Å away and 5 Au are now 4.06 to 5.58 Å away), and lies 2.2 Å off the site.", "At a charge of 0 it has moved so far that it is really an interstitial beside a vacancy. An electron that might trap itself beside it wasn't sought. Only the nearest neighbours are listed, so longer bonds may be left out.", "The remaining notes are on the crystal's structure and ground state.", "Another structure of this formula, one from our own calculations in space group P2_1/m, lies 42 meV per atom below the crystal."], "on_the_method": {"known_error": "This sort of defect wasn't checked systematically, but donors' levels deeper than 0.1 eV were 0.3 eV from measured ones on average, and anion vacancies' 0.5 eV."}}, "run_times": {"this_property": ["Our DFT code, r²SCAN single point, 2 runs (4 atoms): 5 s (5×5×5 k-mesh) and 6 s (7×7×7 k-mesh) on 4 vCPUs (AMD EPYC).", "Our DFT code, r²SCAN single point with band energies, 4 runs (4 atoms, 6×6×6 k-mesh): from 6 s (bands at 18 k-points) to 7 s (bands at 21 k-points) on 4 vCPUs (AMD EPYC), summing to 26 s.", "Our DFT code, HSE06 single point with band energies (4 atoms, 5×5×5 k-mesh, bands at 3 k-points): 13 s on 16 vCPUs (AMD EPYC).", "Our DFT code, r²SCAN single point with band energies (4 atoms, 6×6×6 k-mesh, bands at 4 k-points): 6 s on 4 vCPUs (Intel Xeon).", "Our DFT code, r²SCAN DFPT Γ-point phonons, permittivity and Born charges with their ground state (4 atoms, 7×7×7 k-mesh, 11×11×11 k-mesh for the density and further k-points of its own for the field's response): 2.2 min on 4 vCPUs (Intel Xeon).", "pydefect, finite-size charge corrections, 42 runs: 2 to 3 s each on 4 vCPUs (Intel Xeon), summing to 85 s.", "Its runs, timed or not, include those on the perfect crystal, and the semilocal search for the defect's structures."]}}